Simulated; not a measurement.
{"formula": "La8RhIr5", "space_group": "I-4", "property": "orbital make-up of the electronic states", "method": {"name": "r²SCAN, with Löwdin's projections of the states", "program": "our DFT code", "known_error": "In our tests on 61 crystals, our DFT code and VASP agreed within 0.05 eV on a centre and 1 point on a share nine times in ten, but another choice of orbitals often changes a share by 10 to 60% of itself, and typically moves a centre by 0.1 eV, or by 0.3 for an early metal's d and 0.7 for a metal's p."}, "notes": ["Our DFT code projects the states on free atoms' orbitals, made orthogonal by Löwdin's method, and our own script averages over energy, so counts and shares are approximate.", "A shell's centre is the mean energy of the middle 80% of its filled states, over all its element's atoms, and its marks are the means around their 10% and 90% points. Its count includes its share of the bonds, so a formally empty shell has one too.", "Energies are from the Fermi level, and states are counted down to −12 eV, or −17 for La 5d. A shell may have gaps between its marks, so its centre is a mean and needn't be a level. Weight in a distant band can pull a mark far out, and the centre too.", "Densities of states are of both spins, and are converged to about 5%, except beside narrow peaks and in dips. Those at the Fermi level are averaged over about 0.1 eV, so beside a steep edge they take in its tail.", "The rest of the states lies in shells that aren't named, such as most elements' outer s, or in no orbital, as between the atoms. Most metals' empty p shells aren't projected on, so their neighbours' counts and shares take in part of that weight.", "The d shell of La is wide enough to take in part of the neighbours' states, so its weight in the filled states and at the Fermi level can be too high.", "The f shell of La is empty in the free atom, so its count is mixed in from other states, and its weight in the filled states and at the Fermi level depends much on the projection.", "These states are calculated without spin–orbit coupling, which would split Ir 5d."], "values": {"filled_shells": {"La 5d": {"electrons_per_atom": 2.1, "centre_eV": -2.41, "lower_mark_eV": -3.5, "upper_mark_eV": -0.3}, "La 4f": {"electrons_per_atom": 0.2, "centre_eV": -1.98, "lower_mark_eV": -2.9, "upper_mark_eV": -0.6}, "Rh 4d": {"electrons_per_atom": 8.4, "centre_eV": -2.1, "lower_mark_eV": -3.0, "upper_mark_eV": -1.6}, "Ir 5d": {"electrons_per_atom": 8.1, "centre_eV": -2.27, "lower_mark_eV": -3.2, "upper_mark_eV": -1.6}}, "states_at_the_fermi_level_per_eV_per_atom": 0.65, "mean_states_per_eV_per_atom_in_ranges_from_the_fermi_level": {"−1.5 to 0 eV": 0.38, "−0.3 to 0 eV": 0.57, "0 to 0.3 eV": 0.45, "0 to 1.5 eV": 0.84}, "shares_at_the_fermi_level_percent": {"La 5d": 56, "Ir 5d": 12, "La 4f": 6, "Rh 4d": 2, "the rest": 24}, "states_at_the_fermi_level_per_eV_per_atom_of_its_element": {"La 5d": 0.64, "La 4f": 0.065, "Rh 4d": 0.2, "Ir 5d": 0.21}}, "structure": {"cell": {"a": 8.99, "c": 8.991}, "sites": [["La", "8g", 0.0552, 0.3065, 0.9323], ["La", "8g", 0.0581, 0.1947, 0.321], ["Rh", "2a", 0, 0, 0], ["Ir", "2c", 0, 0.5, 0.25], ["Ir", "8g", 0.1267, 0.2498, 0.6272]], "relaxed_in": "r²SCAN", "starting_structure": "a calculated one from the Alexandria database"}, "ground_state": {"method": "r²SCAN", "program": "our DFT code", "energy_above_hull_meV_per_atom": 3, "magnetic_order": "none"}, "notes_on_the_results": {"notes": ["Within 1.5 eV of the Fermi level the density of states, per eV and atom and averaged over about 0.1 eV, is highest (1.33) at the upper end of that range. Unaveraged, it is under 0.002, as in a gap or a very light band, from about −1.18 to −0.88 eV."]}, "run_times": {"this_property": ["Our DFT code, r²SCAN single point with density of states (14 atoms, 6×6×6 k-mesh, 11×11×11 k-mesh for the density of states): 2.2 min on 16 vCPUs (AMD EPYC)."]}}